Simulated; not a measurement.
{"formula": "SrPd2CuGa4", "space_group": "R-3m", "property": "plasma frequency and Fermi velocity", "method": {"name": "r²SCAN", "program": "The DFT code and BoltzTraP2 26.3.1", "known_error": "In our tests on 28 metals, its plasma frequencies missed the measured ones by 13% in the median and were mostly too high, most of all in the magnets Fe and FeSn, at 1.7 and 2.6 times the measured."}, "notes": ["BoltzTraP2 interpolated the bands from 438 irreducible k-points. The sums over the Fermi surface are at 300 K, without spin–orbit coupling. The plasma frequency is Drude's, unscreened. All electrons are taken to have one mean free path λ, which isn't calculated. Correlations that make electrons heavier are left out."], "structure": {"cell": {"a": 4.265, "c": 27.839}, "sites": [["Sr", "3a", 0, 0, 0], ["Pd", "6c", 0, 0, 0.2288], ["Cu", "3b", 0, 0, 0.5], ["Ga", "6c", 0, 0, 0.1329], ["Ga", "6c", 0, 0, 0.408]], "relaxed_in": "r²SCAN", "starting_structure": "a calculated one from the Alexandria database"}, "values": {"plasma_frequency_eV": 5.89, "rms_fermi_velocity_1e5_m_per_s": 8.46, "resistivity_times_mean_free_path_1e-16_ohm_m2": 12.6, "lowest_plasma_frequency_eV": 3.15, "highest_plasma_frequency_eV": 6.86, "resistivity_times_mean_free_path_along_best_axis_1e-16_ohm_m2": 9.62, "resistivity_times_mean_free_path_along_worst_axis_1e-16_ohm_m2": 33.3}, "ground_state": {"method": "r²SCAN", "program": "dft", "energy_above_hull_meV_per_atom": 97, "magnetic_order": "none"}, "notes_on_the_results": {"notes": ["The plasma frequency is 6.86 eV in the ab plane and 3.15 along c, with a root mean square of 5.89. On their own k-mesh, these sums have 0.34 states per eV and atom at the Fermi level.", "The resistivity times λ is 9.62 × 10⁻¹⁶ Ω m² in the ab plane and 33.3 along c, with a harmonic mean of 12.6."]}, "run_times": {"this_property": ["r²SCAN single point with band energies (8 atoms, 392 k-points, bands at 66 k-points): 18 s on 4 vCPUs (AMD EPYC).", "r²SCAN single point with band energies, 4 runs (8 atoms, 392 k-points): from 12 s (bands at 169 k-points) to 16 s (bands at 320 k-points) on 16 vCPUs (AMD EPYC), summing to 58 s.", "BoltzTraP2, band interpolation and Boltzmann transport, 3 runs (8 atoms, 6 bands): from 9 s (66 irreducible k-points) to 11 s (438 irreducible k-points) on 4 vCPUs (AMD EPYC), summing to 29 s.", "Together these used 19 vCPU-minutes."]}}